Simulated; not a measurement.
{"formula": "CsThTe2Br", "space_group": "P2_1/m", "property": "orbital make-up of the electronic states", "method": {"name": "r²SCAN+rVV10, with Löwdin's projections of the states", "program": "our DFT code", "known_error": "In our tests on 61 crystals, our DFT code and VASP agreed within 0.05 eV on a centre and 1 point on a share nine times in ten, but another choice of orbitals often changes a share by 10 to 60% of itself, and typically moves a centre by 0.1 eV, or by 0.3 for an early metal's d and 0.7 for a metal's p."}, "notes": ["Our DFT code projects the states on free atoms' orbitals, made orthogonal by Löwdin's method, and our own script averages over energy, so counts and shares are approximate.", "A shell's centre is the mean energy of the middle 80% of its filled states, over all its element's atoms, and its marks are the means around their 10% and 90% points. Its count includes its share of the bonds, so a formally empty shell has one too.", "Energies are from the valence-band top, and states are counted down to −12 eV, or −17 for Cs 5p, Th 6d, Te 5s, Te 5p and Br 4p. A shell may have gaps between its marks, so its centre is a mean and needn't be a level. Weight in a distant band can pull a mark far out, and the centre too.", "The shares of the highest filled and the lowest empty state are means over any states that are degenerate with them. Those within 0.3 eV can differ, since a flatter band nearby can outweigh that state.", "In reality the 5f states of Th are much changed by spin–orbit coupling and by correlation, which are left out, so their figures are only a rough guide.", "The rest of the states lies in shells that aren't named, such as most elements' outer s, or in no orbital, as between the atoms. Most metals' empty p shells aren't projected on, so their neighbours' counts and shares take in part of that weight.", "The empty d shell of Cs isn't projected on, so the other atoms' shares take in part of that weight.", "The d shell of Th is wide enough to take in part of the neighbours' states, so its weight in the filled states can be too high.", "The f shell of Th is empty in the free atom, so its count is mixed in from other states, and its weight in the filled states depends much on the projection.", "r²SCAN puts the empty f levels of Th too low, so their share of the lowest empty states can be too high.", "These states are calculated without spin–orbit coupling, which would split Br 4p, Cs 5p, Te 5p, Th 5f and Th 6d.", "The remaining notes are on the crystal's structure and ground state.", "The gap in r²SCAN+rVV10 is typically 20 to 30% too narrow, by our tests."], "caution": "The crystal's structure or ground state is in some doubt; see the notes after the results.", "values": {"filled_shells": {"Cs 5p": {"electrons_per_atom": 6.0, "centre_eV": -7.99, "lower_mark_eV": -8.2, "upper_mark_eV": -7.9}, "Th 6d": {"electrons_per_atom": 2.3, "centre_eV": null, "lower_mark_eV": null, "upper_mark_eV": -0.7}, "Th 5f": {"electrons_per_atom": 0.6, "centre_eV": -0.93, "lower_mark_eV": -3.2, "upper_mark_eV": -0.3}, "Te 5s": {"electrons_per_atom": 1.7, "centre_eV": -9.7, "lower_mark_eV": -10.1, "upper_mark_eV": -8.6}, "Te 5p": {"electrons_per_atom": 4.6, "centre_eV": -1.2, "lower_mark_eV": -2.4, "upper_mark_eV": -0.3}, "Br 4p": {"electrons_per_atom": 5.4, "centre_eV": -2.64, "lower_mark_eV": -3.3, "upper_mark_eV": -1.7}}, "shares_within_0.3_eV_of_the_valence_band_top_percent": {"Te 5p": 80, "Th 5f": 10, "Th 6d": 5, "Br 4p": 2, "the rest": 3}, "shares_within_0.3_eV_of_the_conduction_band_bottom_percent": {"Th 6d": 63, "Th 5f": 14, "Te 5p": 10, "Te 5s": 1, "the rest": 12}, "shares_of_the_highest_filled_state_percent": {"Te 5p": 80, "Th 5f": 11, "Th 6d": 4, "Br 4p": 2, "Te 5s": 1, "the rest": 2}, "shares_of_the_lowest_empty_state_percent": {"Th 6d": 66, "Te 5p": 9, "Th 5f": 7, "Te 5s": 1, "the rest": 17}}, "structure": {"cell": {"a": 9.989, "b": 4.578, "c": 9.903, "beta": 107.45}, "sites": [["Cs", "2e", 0.2077, 0.25, 0.2954], ["Th", "2e", 0.3496, 0.25, 0.8084], ["Te", "2e", 0.6114, 0.25, 0.3825], ["Te", "2e", 0.6777, 0.25, 0.9753], ["Br", "2e", 0.0558, 0.25, 0.6818]], "relaxed_in": "r²SCAN+rVV10", "starting_structure": "a calculated one from the Alexandria database"}, "ground_state": {"method": "r²SCAN+rVV10", "program": "our DFT code", "energy_above_hull_meV_per_atom": 48, "magnetic_order": "none"}, "notes_on_the_results": {"notes": ["Part of Th 6d lies far down, among the s bands, which pull its lower mark down to −9.1 eV, and can pull its centre too, which comes out at −2.60 eV, so neither is given as a value.", "The highest energy at which Cs 5p holds most of the states is −7.83 eV, and the next band begins 4.45 eV above that.", "The remaining notes are on the crystal's structure and ground state.", "The crystal's relaxation moved far from the starting structure."]}, "run_times": {"this_property": ["Our DFT code, r²SCAN+rVV10 single point with density of states (10 atoms, 54 k-points, 432-point k-mesh for the density of states): 51 s on 16 vCPUs (Intel Xeon)."]}}